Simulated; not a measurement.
{"material": "Ag(001) on LaB₆(111) (calcium hexaboride structure)", "family": "metal films on borides", "design": {"metal": "Ag(001)", "substrate": "LaB6(111)"}, "interface": "Ag(001) on LaB₆(111) (calcium hexaboride structure)", "metal_structure": "fcc", "model": "A clean film on a clean face, at 0 K. It is strained to a common cell with at least six of its atoms to a layer, and never to a smaller one or a multiple of that, even where the two lattices match, so it usually meets the face at many different sites. The work of adhesion is the work to part them, or twice the metal's surface energy if that is less. The contact angle follows from it by the Young–Dupré equation.", "method": "r²SCAN+rVV10 with PAW at 450 eV, in the DFT code. The learned potential PET-MAD searched for the face's reconstruction and the film's placing, and DFT relaxed the lowest that it found, with the ceramic's lower half held and the film's outer layers rigid. There is no dipole correction. Each material's crystal and surface energy, and an insulator's band edges, were calculated once beforehand, and aren't among this design's timed runs.", "check_against_measurements": {"summary": "The work of adhesion was compared with published wetting, mostly read at second hand (Samsonov 1973, Passerone 2006 and 2007, and others). Nearly all is of liquid drops, whose works were divided by 0.78, the median ratio of the liquids' measured tensions to the calculated surface energies. On 18 pairs, changes were 1.21 J/m² off, against 1.36 for predicting none. All 18 were calculated to wet fully, though 13 were measured at over 90°, perhaps on oxidised faces. Each value is then twice the metal's surface energy, whatever the substrate. With one disputed pair, Cu on TiB₂, the method is no better than predicting no change. The height is unchecked. Those pairs are all on TiB₂, ZrB₂ and HfB₂, so the other borides are unchecked, as are films of Sb, Bi and compounds.", "properties": {"work of adhesion": {"bar": "missed, with an error in a change of 1.21 J/m² where at most 0.45 was allowed, and 55% of signs right where 80% were needed", "least_change_taken_as_resolved": "1.3 J/m²"}}}, "known_limit": "The work to part is the strained film's, while the metal's surface energy is the unstrained one. The contact angle, the cap on the work of adhesion and any interface energy therefore mix the two, and may be biased where the strain changes the film's area by over 5%, as it does in this cell. The size of that bias wasn't calculated.", "work_of_adhesion_J_per_m2": 1.4, "work_to_part_J_per_m2": 1.4, "work_to_part_before_sides_relax_J_per_m2": 1.53, "work_to_part_by_PET_MAD_J_per_m2": 0.99, "given_back_as_sides_relax_J_per_m2": {"film": 0.02, "ceramic": 0.11}, "contact_angle_degrees": 85, "metal_surface_energy_J_per_m2": 1.29, "ceramic_surface_energy_mean_of_both_faces_J_per_m2": 1.83, "first_layer_above_highest_ceramic_atom_angstrom": 2.0, "first_layer_to_nearest_ceramic_atom": {"Ag–B": {"least_angstrom": 2.3, "mean_angstrom": 2.47, "film_atoms": 10, "film_atoms_near_the_least": 8, "near_means_within_angstrom": 0.35}, "Ag–La": {"least_angstrom": 3.14, "mean_angstrom": 3.36, "film_atoms": 10, "film_atoms_near_the_least": 8, "near_means_within_angstrom": 0.35}}, "in_the_top_angstrom_of_a_cell_of_the_bare_face": "6 B and 1 La", "area_angstrom2": 89.4, "film_principal_strains": [0.0574, 0.0175], "angle_as_laid_between_film_shortest_in_plane_bond_and_face_shortest_repeat_degrees": 0.0, "k_mesh": [5, 2, 1], "crystals": ["LaB₆ is indexed in Pm-3m, with a = 4.147 Å, as DFT relaxed it. It started from the Crystallography Open Database's entry 2104747, which PET-MAD relaxed first."], "structure_relaxed_by_PET_MAD": {"cell_angstrom": [[5.864, 0.0, 0.0], [2.932, 15.236, 0.0], [0.0, 0.0, 27.104]], "elements": ["B", "B", "B", "B", "B", "B", "B", "B", "B", "La", "La", "La", "B", "B", "B", "B", "B", "B", "B", "B", "B", "B", "B", "B", "B", "B", "B", "B", "B", "B", "La", "La", "La", "B", "B", "B", "B", "B", "B", "B", "B", "B", "B", "B", "B", "B", "B", "B", "B", "B", "B", "La", "La", "La", "B", "B", "B", "B", "B", "B", "B", "B", "B", "B", "B", "B", "B", "B", "B", "B", "B", "B", "La", "La", "La", "B", "B", "B", "B", "B", "B", "B", "B", "B", "Ag", "Ag", "Ag", "Ag", "Ag", "Ag", "Ag", "Ag", "Ag", "Ag", "Ag", "Ag", "Ag", "Ag", "Ag", "Ag", "Ag", "Ag", "Ag", "Ag", "Ag", "Ag", "Ag", "Ag", "Ag", "Ag", "Ag", "Ag", "Ag", "Ag", "Ag", "Ag", "Ag", "Ag", "Ag", "Ag", "Ag", "Ag", "Ag", "Ag"], "positions_angstrom": [[3.741, 4.613, 5.5], [6.673, 9.692, 5.5], [3.741, 14.77, 5.5], [5.865, 0.933, 5.501], [2.933, 6.012, 5.501], [5.865, 11.091, 5.501], [2.125, 4.612, 5.502], [5.057, 9.691, 5.502], [7.989, 14.77, 5.502], [2.932, 1.693, 5.956], [5.864, 6.772, 5.956], [2.932, 11.85, 5.956], [4.993, 3.889, 6.272], [2.061, 8.968, 6.272], [4.993, 14.047, 6.272], [5.864, 2.379, 6.272], [2.932, 7.458, 6.272], [5.864, 12.537, 6.272], [0.872, 3.889, 6.273], [3.804, 8.968, 6.273], [6.736, 14.047, 6.273], [0.881, 2.876, 7.732], [3.814, 7.955, 7.732], [6.746, 13.034, 7.732], [5.864, 4.404, 7.731], [2.932, 9.483, 7.731], [5.864, 14.561, 7.731], [4.982, 2.877, 7.731], [2.05, 7.955, 7.731], [4.982, 13.034, 7.731], [2.934, 15.234, 8.316], [2.934, 5.076, 8.316], [5.866, 10.155, 8.316], [2.052, 2.201, 8.723], [4.984, 7.28, 8.723], [7.917, 12.358, 8.723], [2.932, 0.677, 8.723], [5.864, 5.756, 8.723], [2.932, 10.834, 8.723], [3.812, 2.201, 8.723], [6.744, 7.28, 8.723], [3.812, 12.358, 8.723], [3.812, 1.182, 10.184], [6.742, 6.27, 10.162], [3.811, 11.346, 10.173], [2.933, 2.707, 10.164], [5.863, 7.794, 10.161], [2.932, 12.866, 10.182], [2.057, 1.181, 10.184], [4.989, 6.268, 10.161], [7.918, 11.344, 10.171], [5.873, 3.371, 10.705], [2.942, 8.452, 10.722], [5.873, 13.538, 10.812], [4.991, 0.5, 11.206], [2.063, 5.594, 11.134], [4.991, 10.668, 11.167], [2.934, 4.075, 11.129], [5.862, 9.154, 11.148], [2.934, 14.218, 11.199], [0.88, 0.498, 11.206], [3.806, 5.593, 11.134], [6.739, 10.666, 11.165], [3.808, 4.578, 12.58], [6.736, 9.634, 12.62], [3.814, 14.716, 12.676], [5.869, 0.991, 12.688], [2.936, 6.068, 12.613], [5.868, 11.159, 12.641], [2.066, 4.578, 12.582], [4.996, 9.637, 12.626], [7.923, 14.718, 12.677], [2.941, 1.733, 12.992], [5.871, 6.792, 12.959], [2.936, 11.739, 12.983], [5.04, 3.894, 13.427], [2.101, 8.902, 13.455], [5.01, 14.007, 13.606], [5.87, 2.441, 13.514], [2.934, 7.446, 13.531], [5.873, 12.541, 13.592], [0.833, 3.893, 13.431], [3.763, 8.908, 13.468], [6.726, 14.011, 13.609], [1.492, 3.254, 15.574], [4.428, 3.256, 15.577], [4.387, 6.457, 15.677], [4.469, 9.535, 15.591], [4.453, 12.56, 15.592], [4.443, 15.473, 15.57], [1.554, 6.462, 15.662], [1.517, 9.548, 15.6], [7.333, 12.567, 15.601], [7.365, 15.474, 15.564], [0.038, 1.784, 17.576], [2.97, 1.824, 17.56], [2.969, 4.82, 17.543], [2.978, 7.985, 17.622], [2.98, 11.042, 17.553], [2.972, 14.023, 17.576], [5.906, 4.882, 17.541], [5.913, 7.975, 17.569], [5.908, 10.996, 17.579], [5.904, 14.045, 17.634], [1.51, 3.368, 19.566], [4.442, 3.368, 19.566], [4.442, 6.415, 19.566], [4.442, 9.462, 19.566], [4.442, 12.51, 19.566], [4.442, 15.557, 19.566], [1.51, 6.415, 19.566], [1.51, 9.462, 19.566], [7.374, 12.51, 19.566], [7.374, 15.557, 19.566], [0.043, 1.844, 21.604], [2.976, 1.844, 21.604], [2.976, 4.892, 21.604], [2.976, 7.939, 21.604], [2.976, 10.986, 21.604], [2.976, 14.033, 21.604], [5.908, 4.892, 21.604], [5.908, 7.939, 21.604], [5.908, 10.986, 21.604], [5.908, 14.033, 21.604]]}, "structure_relaxed_by_DFT": {"cell_angstrom": [[5.864, 0.0, 0.0], [2.932, 15.236, 0.0], [0.0, 0.0, 27.104]], "elements": ["B", "B", "B", "B", "B", "B", "B", "B", "B", "La", "La", "La", "B", "B", "B", "B", "B", "B", "B", "B", "B", "B", "B", "B", "B", "B", "B", "B", "B", "B", "La", "La", "La", "B", "B", "B", "B", "B", "B", "B", "B", "B", "B", "B", "B", "B", "B", "B", "B", "B", "B", "La", "La", "La", "B", "B", "B", "B", "B", "B", "B", "B", "B", "B", "B", "B", "B", "B", "B", "B", "B", "B", "La", "La", "La", "B", "B", "B", "B", "B", "B", "B", "B", "B", "Ag", "Ag", "Ag", "Ag", "Ag", "Ag", "Ag", "Ag", "Ag", "Ag", "Ag", "Ag", "Ag", "Ag", "Ag", "Ag", "Ag", "Ag", "Ag", "Ag", "Ag", "Ag", "Ag", "Ag", "Ag", "Ag", "Ag", "Ag", "Ag", "Ag", "Ag", "Ag", "Ag", "Ag", "Ag", "Ag", "Ag", "Ag", "Ag", "Ag"], "positions_angstrom": [[3.741, 4.613, 5.5], [6.673, 9.692, 5.5], [3.741, 14.77, 5.5], [5.865, 0.933, 5.501], [2.933, 6.012, 5.501], [5.865, 11.091, 5.501], [2.125, 4.612, 5.502], [5.057, 9.691, 5.502], [7.989, 14.77, 5.502], [2.932, 1.693, 5.956], [5.864, 6.772, 5.956], [2.932, 11.85, 5.956], [4.993, 3.889, 6.272], [2.061, 8.968, 6.272], [4.993, 14.047, 6.272], [5.864, 2.379, 6.272], [2.932, 7.458, 6.272], [5.864, 12.537, 6.272], [0.872, 3.889, 6.273], [3.804, 8.968, 6.273], [6.736, 14.047, 6.273], [0.881, 2.876, 7.732], [3.814, 7.955, 7.732], [6.746, 13.034, 7.732], [5.864, 4.404, 7.731], [2.932, 9.483, 7.731], [5.864, 14.561, 7.731], [4.982, 2.877, 7.731], [2.05, 7.955, 7.731], [4.982, 13.034, 7.731], [2.934, 15.234, 8.316], [2.934, 5.076, 8.316], [5.866, 10.155, 8.316], [2.052, 2.201, 8.723], [4.984, 7.28, 8.723], [7.917, 12.358, 8.723], [2.932, 0.677, 8.723], [5.864, 5.756, 8.723], [2.932, 10.834, 8.723], [3.812, 2.201, 8.723], [6.744, 7.28, 8.723], [3.812, 12.358, 8.723], [3.819, 1.181, 10.175], [6.747, 6.265, 10.157], [3.817, 11.342, 10.165], [2.934, 2.714, 10.156], [5.865, 7.796, 10.155], [2.933, 12.874, 10.168], [2.048, 1.18, 10.174], [4.984, 6.265, 10.156], [7.915, 11.341, 10.164], [5.868, 3.379, 10.608], [2.936, 8.456, 10.617], [5.868, 13.541, 10.644], [4.982, 0.506, 11.189], [2.057, 5.596, 11.129], [4.987, 10.67, 11.151], [2.934, 4.071, 11.119], [5.865, 9.146, 11.136], [2.934, 14.214, 11.174], [0.888, 0.505, 11.189], [3.812, 5.596, 11.128], [6.746, 10.669, 11.15], [3.812, 4.574, 12.565], [6.742, 9.636, 12.597], [3.82, 14.71, 12.641], [5.87, 0.998, 12.665], [2.937, 6.075, 12.601], [5.869, 11.17, 12.616], [2.064, 4.575, 12.57], [4.995, 9.639, 12.602], [7.919, 14.712, 12.644], [2.938, 1.742, 12.924], [5.867, 6.787, 12.896], [2.936, 11.766, 12.919], [5.049, 3.891, 13.408], [2.11, 8.908, 13.434], [5.024, 14.01, 13.573], [5.87, 2.44, 13.514], [2.938, 7.456, 13.515], [5.872, 12.548, 13.57], [0.828, 3.889, 13.413], [3.763, 8.909, 13.44], [6.715, 14.012, 13.576], [1.481, 3.284, 15.549], [4.435, 3.289, 15.551], [4.38, 6.464, 15.65], [4.425, 9.499, 15.57], [4.448, 12.556, 15.566], [4.443, 15.479, 15.534], [1.55, 6.474, 15.634], [1.514, 9.505, 15.575], [7.32, 12.56, 15.567], [7.355, 15.486, 15.53], [0.031, 1.78, 17.495], [2.964, 1.822, 17.462], [2.96, 4.821, 17.455], [2.966, 7.973, 17.583], [2.965, 11.041, 17.466], [2.962, 14.023, 17.489], [5.9, 4.902, 17.479], [5.9, 7.968, 17.49], [5.894, 10.981, 17.484], [5.896, 14.052, 17.57], [1.5, 3.368, 19.427], [4.432, 3.368, 19.427], [4.432, 6.415, 19.427], [4.432, 9.462, 19.427], [4.432, 12.51, 19.427], [4.432, 15.557, 19.427], [1.5, 6.415, 19.427], [1.5, 9.462, 19.427], [7.364, 12.51, 19.427], [7.364, 15.557, 19.427], [0.034, 1.844, 21.465], [2.966, 1.844, 21.465], [2.966, 4.892, 21.465], [2.966, 7.939, 21.465], [2.966, 10.986, 21.465], [2.966, 14.033, 21.465], [5.898, 4.892, 21.465], [5.898, 7.939, 21.465], [5.898, 10.986, 21.465], [5.898, 14.033, 21.465]]}, "run_times": ["search of a film's placings with PET-MAD (124 atoms): 44 s on 16 vCPUs (Intel Xeon).", "r²SCAN+rVV10 relaxation of a slab, 5 runs (40 to 124 atoms): 37 to 332 s each on 16 vCPUs (AMD EPYC)."]}